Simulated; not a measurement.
{"formula": "VRh2Zn", "space_group": "P4/mmm", "property": "orbital make-up of the electronic states", "method": {"name": "r²SCAN, with Löwdin's projections of the states", "program": "our DFT code", "known_error": "In our tests on 61 crystals, our DFT code and VASP agreed within 0.05 eV on a centre and 1 point on a share nine times in ten, but another choice of orbitals often changes a share by 10 to 60% of itself, and typically moves a centre by 0.1 eV, or by 0.3 for an early metal's d and 0.7 for a metal's p."}, "notes": ["Our DFT code projects the states on free atoms' orbitals, made orthogonal by Löwdin's method, and our own script averages over energy, so counts and shares are approximate.", "A shell's centre is the mean energy of the middle 80% of its filled states, over all its element's atoms, and its marks are the means around their 10% and 90% points. Its count includes its share of the bonds, so a formally empty shell has one too.", "In our tests against measurement (in arXiv:1505.05245 and arXiv:2007.11150), r²SCAN put the d states of Zn and Cd 1.6 to 3.2 eV too high.", "Energies are from the Fermi level, and states are counted down to −12 eV, or −17 for V 3d and Zn 3d. A shell may have gaps between its marks, so its centre is a mean and needn't be a level. Weight in a distant band can pull a mark far out, and the centre too.", "Densities of states are of both spins, and are converged to about 5%, except beside narrow peaks and in dips. Those at the Fermi level are averaged over about 0.1 eV, so beside a steep edge they take in its tail.", "The rest of the states lies in shells that aren't named, such as most elements' outer s, or in no orbital, as between the atoms. Most metals' empty p shells aren't projected on, so their neighbours' counts and shares take in part of that weight.", "The remaining notes are on the crystal's structure and ground state.", "r²SCAN can give a metal moments that are too large, or that the real one lacks, and can choose the wrong order."], "caution": "The crystal's structure or ground state is in some doubt; see the notes after the results.", "structure": {"cell": {"a": 4.121, "c": 3.175}, "sites": [["V", "1a", 0, 0, 0], ["Rh", "2e", 0, 0.5, 0.5], ["Zn", "1c", 0.5, 0.5, 0]], "relaxed_in": "r²SCAN", "starting_structure": "a calculated one from the Open Quantum Materials Database"}, "values": {"filled_shells": {"V 3d": {"electrons_per_atom": 3.7, "centre_eV": -2.68, "lower_mark_eV": -5.0, "upper_mark_eV": -0.4}, "Rh 4d": {"electrons_per_atom": 8.5, "centre_eV": -3.14, "lower_mark_eV": -5.2, "upper_mark_eV": -1.3}, "Zn 3d": {"electrons_per_atom": 10.0, "centre_eV": -7.38, "lower_mark_eV": -7.6, "upper_mark_eV": -6.4}}, "states_at_the_fermi_level_per_eV_per_atom": 0.53, "mean_states_per_eV_per_atom_in_ranges_from_the_fermi_level": {"−1.5 to 0 eV": 0.67, "−0.3 to 0 eV": 0.45, "0 to 0.3 eV": 0.58, "0 to 1.5 eV": 1.23}, "shares_at_the_fermi_level_percent": {"V 3d": 50, "Rh 4d": 41, "the rest": 9}, "states_at_the_fermi_level_per_eV_per_atom_of_its_element": {"V 3d": 1.05, "Rh 4d": 0.43, "Zn 3d": 0.01}}, "ground_state": {"method": "r²SCAN", "program": "our DFT code", "energy_above_hull_meV_per_atom": 60, "magnetic_order": "ferromagnetic", "kind_of_order_is_decided_in_this_method": false}, "notes_on_the_results": {"notes": ["Within 1.5 eV of the Fermi level the density of states, per eV and atom and averaged over about 0.1 eV, is highest (1.90) at +1.00 eV. It stays above half of that from +0.38 to +1.43 eV. Within 1.5 eV of the Fermi level it is lowest (0.44) at −0.20 eV.", "The remaining notes are on the crystal's structure and ground state.", "Another structure of this formula, one from Alexandria in space group P4/mmm too but with its atoms arranged differently, lies 40 meV per atom below the crystal.", "The magnetic order is undecided, since the lowest states are too close to rank with confidence."]}, "run_times": {"this_property": ["Our DFT code, r²SCAN single point with density of states (4 atoms, 891 k-points, 5,376-point k-mesh for the density of states, spin-polarised): 68 s on 4 vCPUs (Intel Xeon)."]}}